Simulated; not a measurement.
{"formula": "Cs2Na2NpTe4", "space_group": "C2/m", "property": "Bader charges", "method": {"name": "r²SCAN+rVV10, with Bader's analysis of the density", "program": "our DFT code", "known_error": "In our tests on over 100 crystals, our DFT code's and VASP's mean charges of an element differed by 0.01 e in the median, and by about 0.3 e at most, in perchlorates, where our DFT code's match a calculation with all the electrons."}, "notes": ["Sites are numbered by element in the order of the structure's list, and are given only where an element's atoms differ by 0.05 e or more.", "A Bader charge is not an oxidation state: in a salt it's usually smaller, and in an alloy it also counts how the atoms share the space.", "Our own script averages the atoms' charges, and gives any maximum of the density on a bond between two like atoms of a non-metal or metalloid to those atoms.", "The values leave out spin–orbit coupling.", "The remaining notes are on the crystal's structure and ground state.", "A partly filled 5f shell has several states in r²SCAN, and a calculation can end in one that is up to 0.1 eV per atom above the lowest, with another gap and another ranking of the magnetic orders.", "The ground state's moments on neptunium are the spins alone, without the orbital moments that spin–orbit coupling brings. The real moments on neptunium, and their order, may be quite different, or they may vanish.", "With moments on an open 5f shell, the gap in r²SCAN+rVV10 was typically one to two thirds of HSE06's in our tests, both without spin–orbit coupling, which may narrow them.", "With spin–orbit coupling a gap in r²SCAN+rVV10 is usually too narrow, so it needn't be nearer the real one than the gap without.", "r²SCAN+rVV10 can choose the wrong magnetic order, or give one to a crystal that really has none."], "values": {"mean_charges_e": {"Cs": 0.77, "Na": 0.8, "Np": 1.74, "Te": -1.22}, "charges_of_unlike_sites_e": {"Te1": -1.29, "Te2": -1.15}, "mean_basin_volumes_Å3": {"Cs": 41.6, "Na": 10.1, "Np": 23.4, "Te": 53.9}}, "structure": {"cell": {"a": 17.52, "b": 4.739, "c": 8.828, "beta": 110.13}, "sites": [["Cs", "4i", 0.1345, 0, 0.5669], ["Na", "4i", 0.3196, 0, 0.0248], ["Np", "2a", 0, 0, 0], ["Te", "4i", 0.1852, 0, 0.1812], ["Te", "4i", 0.494, 0, 0.2298]], "relaxed_in": "r²SCAN+rVV10", "starting_structure": "a calculated one from the Alexandria database"}, "ground_state": {"method": "r²SCAN+rVV10", "program": "our DFT code", "energy_above_hull_meV_per_atom": 49, "magnetic_order": "antiferromagnetic"}, "run_times": {"this_property": ["Our DFT code, r²SCAN+rVV10 single point with Bader charges (18 atoms, 4×4×4 k-mesh, spin-polarised): 20 min on 16 vCPUs (Intel Xeon)."]}}